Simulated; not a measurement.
{"formula": "Mg3AgAu6", "space_group": "P2_1/m", "property": "plasma frequency and Fermi velocity", "method": {"name": "r²SCAN", "program": "The DFT code and BoltzTraP2 26.3.1", "known_error": "In our tests on 28 metals, its plasma frequencies missed the measured ones by 13% in the median and were mostly too high, most of all in the magnets Fe and FeSn, at 1.7 and 2.6 times the measured."}, "notes": ["BoltzTraP2 interpolated the bands from 3422 irreducible k-points. The sums over the Fermi surface are at 300 K, without spin–orbit coupling. The plasma frequency is Drude's, unscreened. All electrons are taken to have one mean free path λ, which isn't calculated. Correlations that make electrons heavier are left out."], "structure": {"cell": {"a": 7.711, "b": 4.768, "c": 10.153, "beta": 111.24}, "sites": [["Mg", "2e", 0.0741, 0.25, 0.2245], ["Mg", "2e", 0.2916, 0.25, 0.0173], ["Mg", "2e", 0.6776, 0.25, 0.6201], ["Ag", "2e", 0.8848, 0.25, 0.4284], ["Au", "2e", 0.0852, 0.25, 0.7242], ["Au", "2e", 0.2883, 0.25, 0.5224], ["Au", "2e", 0.4698, 0.25, 0.3194], ["Au", "2e", 0.4989, 0.25, 0.8297], ["Au", "2e", 0.6885, 0.25, 0.1308], ["Au", "2e", 0.8961, 0.25, 0.9259]], "relaxed_in": "r²SCAN", "starting_structure": "a calculated one from the Alexandria database"}, "values": {"plasma_frequency_eV": 5.98, "rms_fermi_velocity_1e5_m_per_s": 9.49, "resistivity_times_mean_free_path_1e-16_ohm_m2": 13.9, "lowest_plasma_frequency_eV": 5.02, "highest_plasma_frequency_eV": 7.25, "resistivity_times_mean_free_path_along_best_axis_1e-16_ohm_m2": 9.87, "resistivity_times_mean_free_path_along_worst_axis_1e-16_ohm_m2": 18.9}, "ground_state": {"method": "r²SCAN", "program": "dft", "energy_above_hull_meV_per_atom": 8, "magnetic_order": "none"}, "notes_on_the_results": {"notes": ["The plasma frequency is 7.25 eV along b, 5.43 at 8° from c and 5.02 at 8° from the normal to the bc plane, with a root mean square of 5.98. On their own k-mesh, these sums have 0.26 states per eV and atom at the Fermi level.", "The resistivity times λ is 9.87 × 10⁻¹⁶ Ω m² along b, 16.4 at 7° from c and 18.9 at 7° from the normal to the bc plane, with a harmonic mean of 13.9."]}, "run_times": {"this_property": ["r²SCAN single point with band energies, 17 runs (20 atoms, 140 k-points): from 17 s (bands at 66 k-points) to 1.7 min (bands at 180 k-points) on 16 vCPUs, summing to 14 min.", "BoltzTraP2, band interpolation and Boltzmann transport, 4 runs (20 atoms, 11 bands): from 8 s (66 irreducible k-points) to 18 s (1,180 irreducible k-points) on 4 vCPUs (Intel Xeon), summing to 50 s.", "BoltzTraP2, band interpolation and Boltzmann transport (20 atoms, 11 bands, 3,422 irreducible k-points): 42 s on 32 vCPUs (Intel Xeon).", "Together these used 4.1 vCPU-hours."]}}